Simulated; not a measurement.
{"formula": "AgIn2SbTe2", "space_group": "Cmc2_1", "property": "effective masses", "method": {"name": "r²SCAN+rVV10 without spin–orbit coupling or phonons, as the bare bands' conductivity masses, averaged over each edge's carriers at 300 K", "program": "The DFT code and BoltzTraP2 26.3.1", "known_error": "In our tests against HSE06 with spin–orbit coupling, r²SCAN's mean masses were 8% off for the electrons of 12 semiconductors and 13% off for the holes of nine, which were mostly too light."}, "notes": ["A carrier's mass is the harmonic mean over directions.", "The distance to the next band is the least at one k-point, among the states within 0.1 eV of the edge.", "Spin–orbit coupling on its heavy atoms can change the masses markedly.", "Coordinates of k are in the reciprocal axes of the conventional cell.", "The remaining notes are on the crystal's structure and ground state.", "r²SCAN+rVV10 puts Cu's and Ag's filled d levels too high, so such a compound's gap is typically 0.6 to 1.1 eV too narrow, and can close."], "structure": {"cell": {"a": 13.727, "b": 7.895, "c": 7.571}, "sites": [["Ag", "4a", 0, 0.1789, 0], ["In", "8b", 0.154, 0.3202, 0.4859], ["Sb", "4a", 0, 0.1376, 0.3532], ["Te", "8b", 0.168, 0.3369, 0.8666]], "relaxed_in": "r²SCAN+rVV10", "starting_structure": "a calculated one from the Alexandria database"}, "values": {"electron_mass_mₑ": 0.08, "electron_masses_by_direction_mₑ": {"along c": 0.047, "along b": 0.098, "along a": 0.16}, "electron_density_of_states_mass_mₑ": 0.086, "effective_density_of_conduction_states_at_300_K_per_cm3": 6.3e+17, "conduction_bottom_at": "Γ", "distance_to_the_next_conduction_band_eV": 0.35, "hole_mass_mₑ": 0.62, "hole_masses_by_direction_mₑ": {"along c": 0.28, "along b": 0.92, "along a": 7.8}, "hole_density_of_states_mass_mₑ": 1.7, "effective_density_of_valence_states_at_300_K_per_cm3": 5.7e+19, "valence_top_at": "zone-boundary point k = (1, 0, 0)", "distance_to_the_next_valence_band_eV": 0.12}, "ground_state": {"method": "r²SCAN+rVV10", "program": "dft", "energy_above_hull_meV_per_atom": 85, "magnetic_order": "none"}, "run_times": {"this_property": ["r²SCAN+rVV10 single point with band energies, 6 runs (12 atoms, 72 k-points): from 16 s (bands at 32 k-points) to 54 s (bands at 320 k-points) on 16 vCPUs (AMD EPYC), summing to 4.0 min.", "r²SCAN+rVV10 single point with band energies (12 atoms, 72 k-points, bands at 1 k-point): 23 s on 4 vCPUs (AMD EPYC).", "BoltzTraP2, band interpolation and Boltzmann transport (12 atoms, 4 bands, 650 irreducible k-points): 11 s on 4 vCPUs (Intel Xeon).", "Together these used 66 vCPU-minutes."]}}